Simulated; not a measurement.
{"formula": "YAlSe3", "space_group": "Pm", "property": "surface energy and band edges", "of": {"face": "(1 0 -2)", "terminations": ["half a plane of Se, with Al at 0.75 Å beneath it as cut", "half a plane of Se, with Se at 0.57 Å and Al at 0.98 Å beneath it as cut"]}, "method": {"name": "r²SCAN+rVV10 on a slab, with HSE06 for the band edges that are marked so", "program": "dft", "known_error": "We haven't tested such a face's values against measurement."}, "notes": ["The cut leaves half of one plane on each side, and a face that ends in a whole plane can have very different values.", "The cut breaks 5.0 Y–Se (2.86 to 3.50 Å) and 3.4 Al–Se (2.32 to 2.43 Å) bonds per nm², for the two new faces together.", "The slab's two sides differ, so its energy and stress are their means, and any pair of numbers is in the order of the terminations.", "The slab is bare and stoichiometric. A learned potential (PET-OMat) chose its cut and starting positions, from which r²SCAN+rVV10 relaxed it, with its middle held. A reconstruction may have been missed.", "The remaining notes are on the crystal's structure and ground state.", "The gap in r²SCAN+rVV10 is typically 20 to 30% too narrow, by our tests."], "caution": "Some of these results are doubtful; see the notes after them.", "structure": {"cell": {"a": 7.256, "b": 3.887, "c": 10.224, "beta": 105.87}, "sites": [["Y", "1a", 0, 0, 0], ["Y", "1a", 0.0009, 0, 0.3758], ["Al", "1b", 0.2121, 0.5, 0.6527], ["Al", "1b", 0.5685, 0.5, 0.0159], ["Se", "1a", 0.3619, 0, 0.5849], ["Se", "1a", 0.6326, 0, 0.1611], ["Se", "1b", 0.127, 0.5, 0.2147], ["Se", "1b", 0.2325, 0.5, 0.8936], ["Se", "1b", 0.7407, 0.5, 0.8547], ["Se", "1b", 0.8812, 0.5, 0.5307]], "relaxed_in": "r²SCAN+rVV10", "starting_structure": "a calculated one from the Alexandria database", "slab": {"atoms": 100, "thickness_A": 23.3, "surface_cell": {"a": 7.77, "b": 15.3, "gamma": 90.0}}}, "values": {"mean_surface_energy_J_per_m2": 0.54, "ionisation_energy_eV": null, "electron_affinity_eV": null, "mean_tensile_surface_stress_averaged_over_directions_N_per_m": 0.0, "outer_atoms_move_out_from_slab_middle_A": [{"Se": -0.28}, {"Se": -0.29}]}, "ground_state": {"method": "r²SCAN+rVV10", "program": "dft", "energy_above_hull_meV_per_atom": 25, "magnetic_order": "none"}, "notes_on_the_results": {"notes": ["Once relaxed, the slab seems to have an electric field inside, which tilts its levels from one face to the other. So its levels are unreliable, and aren't given as values.", "Relaxing forms new Al–Se bonds of 2.35 Å in place of severed ones.", "It moves Al atoms by up to 1.8 Å, so the values are of a face that has rearranged, and may no longer end as it was cut.", "Another cut of this face gives 0.53 J/m², as the mean of its two sides."]}, "run_times": {"this_property": ["The learned potential PET-OMat, first guess at the structure, which DFT may not use (10 atoms): 11 s on 4 vCPUs (AMD EPYC).", "The learned potential PET-OMat, screening and relaxations of candidate slabs, 5 runs (at most 128 atoms): from 45 s (1 face) to 5.4 min (13 faces) on 16 vCPUs, summing to 10 min.", "r²SCAN+rVV10 single point, 28 runs: from 10 s (20 atoms, 36 k-points) to 4.6 min (100 atoms, 28 k-points, cell with vacuum) on 16 vCPUs (AMD EPYC), summing to 35 min.", "r²SCAN+rVV10 single point, 7 runs: from 15 s (10 atoms, 48 k-points) to 32 s (10 atoms, 128 k-points) on 4 vCPUs (AMD EPYC), summing to 2.3 min.", "r²SCAN+rVV10 single point (10 atoms, 756 k-points): 58 s on 16 vCPUs (Intel Xeon).", "r²SCAN+rVV10 single point, 2 runs: 4 s (10 atoms, 840 k-points) and 5 s (30 atoms, 42 k-points, cell with vacuum) on one H100 GPU.", "r²SCAN+rVV10 relaxation in a fixed cell, 2 runs (30 atoms, cell with vacuum): 38 s (5 k-points, 8 steps) and 60 s (20 k-points, 4 steps) on 16 vCPUs (AMD EPYC).", "r²SCAN+rVV10 relaxation in a fixed cell, 5 runs (cell with vacuum): from 70 s (30 atoms, 10 k-points, 8 steps) to 4.3 min (100 atoms, 6 k-points, 8 steps) on 16 vCPUs (AMD EPYC), summing to 12 min.", "r²SCAN+rVV10 single point with band energies, 3 runs (cell with vacuum): from 2.2 min (50 atoms, 16 k-points, bands at 21 k-points) to 5.1 min (100 atoms, 6 k-points, bands at 14 k-points) on 16 vCPUs (AMD EPYC), summing to 9.8 min.", "r²SCAN+rVV10 single point with band energies, 2 runs (10 atoms, bands at 1 k-point): 12 s (30 k-points) and 14 s (36 k-points) on 4 vCPUs (AMD EPYC).", "HSE06 single point with band energies (10 atoms, 36 k-points, bands at 3 k-points): 22 s on 16 vCPUs (AMD EPYC).", "HSE06 single point, 3 runs (cell with vacuum): from 2.1 min (60 atoms, 2 k-points) to 5.0 min (30 atoms, 12 k-points) on 16 vCPUs (AMD EPYC), summing to 9.3 min.", "Together these used 21 vCPU-hours and 9 s of an H100.", "These runs were for 7 cuts of its faces together."]}}